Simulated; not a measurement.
{"material": "rutile TiO₂ with 2 Al for Ti and 1 O vacancy in 8 formula units, with its cations in a quasi-random order, stress-free", "wanted": "its energy against competing phases", "series": ["rutile TiO₂ with n times 2 Al for Ti and 1 O vacancy, with its cations in a quasi-random order, stress-free: the share changes"], "method": "Plane-wave PAW DFT in VASP 6.6.1 (a patched build, r10 and r13), at 0 K and without spin, in a neutral periodic cell, Ti₆Al₂O₁₅. It has a cutoff of 600 eV, mostly the GW potentials, a correction for Pulay stress, and 16 k-points, moved a quarter of a step off Γ. Its cations' order is the one in that cell whose pair correlations are nearest to a random alloy's. The learned potential PET-MAD relaxed all 8 distinct arrangements of its vacancies. It then searched for distortions from 178 shaken starts, and PBEsol relaxed its lowest 6 minima and went on from the lowest. The arrangements had two searches, of which the second and longer favoured symmetric ones, and replaced the first only if PBEsol put it 3 meV per formula unit lower. As the cell repeats, its added Al atoms form endless rows of sites under 4.7 Å apart. Each functional relaxed the atoms and the lattice itself, and went on downhill wherever a vibration at Γ was unstable, alone or with a strain, whose stiffness was taken from the learned potential. So only distortions with this cell's period were tried. Each other phase has its own search and relaxations, in a cell and on a k-mesh of its own. The α-PbO₂-type, brookite and corundum cells had no test of their vibrations in DFT. Since the functionals then had different forms of the brookite cell, PBEsol relaxed another functional's form too. That gave no minimum of this phase over 0.5 meV per formula unit below the one that each functional already had, which may be such a form itself. HSE06's energies are for the r²SCAN+rVV10 structures, as PBEsol's on a fine k-mesh plus the hybrid's change from it on a coarse one.", "definitions": "A formula unit is that of the undoped host, TiO₂, with its share of any added or missing atoms. Energies have no zero-point or thermal part, and no surfaces. A cell's framework is the bonds of the cations on Ti's sites, up to 1.3 times each one's mean length. The cell counts as its phase while it keeps most of the ideal framework's bonds, gains few others, and keeps roughly its shape, so it may be tilted, distorted, or rebuilt around a dopant. Coordinations are Hoppe's effective ones. Other compounds of these elements, which weren't tried, may lie lower.", "known_errors": ["Against measurements, where the first method is judged by marks that were set beforehand.", "The enthalpy from undoped rutile to anatase, brookite and α-PbO₂-type TiO₂, in r²SCAN+rVV10, PBEsol, the LDA and HSE06: 3 changes are off by 169%, 287%, 240% and 305% of their mean size (mark 50%); the sign is right in 0, 0, 0 and 0 of 3 (mark 100%). That misses.", "No energy of splitting has a check against measurements.", "Every method here puts undoped anatase, brookite and α-PbO₂-type TiO₂ below rutile, though all three are measured to lie above it.", "In four cases, finer k-meshes moved these energies by up to 1.5 meV per formula unit (6% of that difference), and HSE06's by up to 4 meV (1% of that one).", "A doped cell is one arrangement, and not an average over them. So the arrangement, and the cell's shape, can decide the sign of a change, and of a trend with the share.", "The learned potential slightly favours polar forms. Of the first 135 cells that were searched again from another seed, two ended lower, by 1 and 4 meV per formula unit. "], "doubts": ["Some of these results are doubtful; see the notes after them."], "a_formula_unit_could_split_into": {"rutile TiO₂": 0.75, "corundum Al₂O₃": 0.125}, "the α-PbO₂-type phase's energy over the rutile one's, in meV per formula unit": {"PBEsol": 14.8, "HSE06": 25.7, "methods_agree_on_the_sign": "yes"}, "the brookite phase's energy over the rutile one's, in meV per formula unit": {"PBEsol": -42.2, "HSE06": -41.7, "methods_agree_on_the_sign": "yes"}, "its energy over the compounds into which it could split, in meV per formula unit": {"PBEsol": 212.0, "HSE06": 207.7, "methods_agree_on_the_sign": "yes"}, "changes": {"from": "rutile TiO₂, stress-free", "the α-PbO₂-type phase's energy over the rutile one's, in meV per formula unit": {"PBEsol": 37.2, "HSE06": 31.9, "methods_agree_on_the_sign": "yes"}, "the brookite phase's energy over the rutile one's, in meV per formula unit": {"PBEsol": -0.9, "HSE06": -0.9, "methods_agree_on_the_sign": "too close to tell"}}, "notes_on_the_results": {"doubts": ["The anatase cell may be better seen as another phase, since in r²SCAN+rVV10 4 of its Ti's octahedra have twisted into trigonal prisms.", "The anatase cell is partly rebuilt, since its framework has 2 bonds that the ideal phase lacks.", "The brookite cell ends in another form in PBEsol than in r²SCAN+rVV10 and the LDA, so their values are for different structures, in which some distances differ by about 0.9 Å or more, even at one volume."]}, "run_times": ["a search with the learned potential PET-MAD, 6 runs (10 to 24 atoms): 32 to 132 s each on 16 vCPUs (AMD EPYC, Intel Xeon).", "a search with the learned potential PET-MAD, 4 runs (23 atoms): 114 to 406 s each on 32 vCPUs (AMD EPYC).", "PBEsol relaxation in VASP, 26 runs (10 to 24 atoms): 11 to 577 s each on 16 vCPUs (AMD EPYC, Intel Xeon).", "PBEsol forces on displaced atoms in VASP, 17 runs (23 to 24 atoms): 512 to 1,108 s each on 16 vCPUs (AMD EPYC, Intel Xeon).", "r²SCAN+rVV10 relaxation in VASP, 6 runs (10 to 24 atoms): 203 to 1,492 s each on 16 vCPUs (AMD EPYC).", "PBEsol permittivity and Born charges by perturbation theory in VASP, 4 runs (23 to 24 atoms): 408 to 1,226 s each on 16 vCPUs (AMD EPYC).", "r²SCAN+rVV10 forces on displaced atoms in VASP, 8 runs (23 to 24 atoms): 572 to 892 s each on 16 vCPUs (AMD EPYC, Intel Xeon).", "LDA relaxation in VASP, 6 runs (10 to 24 atoms): 18 to 877 s each on 16 vCPUs (AMD EPYC, Intel Xeon).", "LDA forces on displaced atoms in VASP, 4 runs (23 to 24 atoms): 80 to 819 s each on 16 vCPUs (AMD EPYC, Intel Xeon).", "r²SCAN+rVV10 relaxation under constant forces in VASP, 2 runs (23 atoms): 1,134 to 1,144 s each on 16 vCPUs (AMD EPYC, Intel Xeon).", "r²SCAN+rVV10 levels on a fine mesh in VASP (23 atoms): 390 s on 16 vCPUs (AMD EPYC).", "PBEsol relaxation under constant forces in VASP, 2 runs (23 atoms): 199 to 262 s each on 16 vCPUs (AMD EPYC, Intel Xeon).", "PBEsol levels on a fine mesh in VASP, 7 runs (10 to 24 atoms): 49 to 387 s each on 16 vCPUs (AMD EPYC, Intel Xeon).", "LDA permittivity and Born charges by perturbation theory in VASP (23 atoms): 754 s on 16 vCPUs (AMD EPYC).", "LDA relaxation under constant forces in VASP, 2 runs (23 atoms): 166 to 250 s each on 16 vCPUs (AMD EPYC, Intel Xeon).", "LDA levels on a fine mesh in VASP (23 atoms): 168 s on 16 vCPUs (Intel Xeon).", "HSE06 single point in VASP, 6 runs (10 to 24 atoms): 59 to 1,007 s each on 32 vCPUs (AMD EPYC, Intel Xeon).", "dielectric-dependent hybrid single point in VASP (23 atoms): 507 s on 32 vCPUs (AMD EPYC)."]}